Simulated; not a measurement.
{"material": "amorphous Al₄₅La₃₂Hf₂₃ oxide", "nominal_atomic_percent": {"Al": 17.21, "Hf": 8.8, "La": 12.24, "O": 61.76}, "how_its_cells_were_made": "The learned potential PET-MAD-S 1.6 cooled 6 melts of about 102 atoms (starting temperature 4100 to 4500 K) at 90 to 98 K/ps, with its pressure corrected to DFT's, to 45% of their starting temperature, and then to 300 K in a few ps. VASP, in r²SCAN+rVV10 without spin, then relaxed each glass's atoms and volume at 0 K. Springs kept the hot anions from pairing. So fast a quench leaves more disorder than a real glass has, and the composition may really crystallise or unmix.", "cells": 6, "density": {"method": "The volume that VASP's r²SCAN+rVV10 gave after the learned potential's quench.", "known_error": "It was 4% from the measured density (root mean square) in 45 oxide glasses and dense films.", "g_per_cm3": 5.77}, "thermal_conductivity": {"method": "Calculated by the harmonic theory of Allen and Feldman, in r²SCAN+rVV10 without spin, by our plane-wave PAW DFT code. That relaxed each cell's atoms again at its volume, to 0.003 eV/Å, and found its force constants by perturbation theory, at 500 eV and Γ. They were interpolated to 4×4×4 wavevectors, with the long-ranged forces of the Born charges. A mode's diffusivity sums its couplings to the others by the heat flux, and we gave that sum's delta function a Gaussian's standard deviation of 1.1 meV, which is four spacings of the lower half of the modes. The modes have Bose–Einstein statistics, and the structure is frozen at every temperature. Anharmonicity, the long free paths of sound waves, any electrons' heat and a film's interfaces are left out.", "known_error": "It usually reads low, and it failed its check on films. For about 55 bulk oxide glasses at room temperature, it gave a median 0.8 of the measured value, and 0.65 to 1.1 for eight in ten. About a quarter of those were measured as diffusivities, which we multiplied by our own heat capacities. For 19 oxide and nitride films the median was 0.8 too, but that range was 0.5 to 1.6, and it predicted the changes between one laboratory's films no better than assuming none. In–Zn and In–Ga–Zn oxides read 0.45 to 0.75, and no oxide of Hf or Zr could be checked. Other temperatures are nearly unchecked, and the cold values can be much lower still, as Si₃N₄'s was at 100 K.", "numerical_tests": "In tests on three to fourteen oxide cells each, other k-points, a higher cutoff or HSE06 moved the value at 300 K by under 2%. Twice the atoms moved Al₂O₃'s by 2%, and SiO₂'s by −1 ± 8%. VASP's force constants, with our own sum, agreed within 3% in two cells.", "at_300_k_w_per_m_k": 0.763, "its_standard_error_over_the_cells": 0.01, "by_cell_at_300_k_w_per_m_k": {"1": 0.778, "2": 0.736, "3": 0.814, "4": 0.728, "5": 0.779, "6": 0.743}, "thermal_diffusivity_at_300_k_mm2_per_s": 0.341, "by_temperature_w_per_m_k": {"100 K": 0.372, "150 K": 0.519, "200 K": 0.628, "250 K": 0.707, "300 K": 0.763, "400 K": 0.834, "500 K": 0.874, "600 K": 0.899}}, "minimum_thermal_conductivity": {"method": "Cahill and Pohl's formula, for comparison, with the speeds of sound from Voigt's averages of VASP's r²SCAN+rVV10 elastic constants. For those a learned potential proposed how the ions follow a strain.", "known_error": "For about 75 oxides and nitrides, the value at 300 K was a median 1.0 times the measured one, and 0.7 to 1.6 for eight in ten. Such cells' Young's moduli average about a fifth under the measured ones, so the speeds are probably a tenth low.", "longitudinal_and_transverse_speeds_km_per_s": [5.16, 2.69], "at_300_k_w_per_m_k": 0.92, "at_high_temperature_w_per_m_k": 1.0}, "thermodynamics": {"method": "Our harmonic sums over the same r²SCAN+rVV10 modes of our DFT code, at constant volume.", "known_error": "They weren't checked against measurements. They leave out anharmonicity, expansion, the glass transition and the configurational entropy.", "heat_capacity_j_per_g_k": {"100 K": 0.162, "150 K": 0.241, "200 K": 0.304, "250 K": 0.352, "300 K": 0.388, "400 K": 0.436, "500 K": 0.464, "600 K": 0.481}, "vibrational_entropy_at_300_k_j_per_k_and_mole_of_atoms": 19.6, "zero_point_energy_mev_per_atom": 72.0}, "vibrations": {"method": "Our sums over the same harmonic r²SCAN+rVV10 modes and Allen–Feldman diffusivities of our DFT code, with the cells pooled. A participation ratio is 1 where all atoms share a mode's energy equally.", "known_error": "They weren't checked against measurements. In four cells of various glasses, VASP's wavenumbers agreed within about 5 cm⁻¹ (root mean square). So small a cell describes the lowest band poorly, and overstates a localised mode's participation ratio.", "columns": ["per cent of the modes", "their mean diffusivity in mm²/s", "per cent of the conductivity at 300 K", "their mean participation ratio at Γ", "per cent of the infrared intensity at Γ, by the Born charges of every cell"], "by_wavenumber_per_cm": {"0 to 100": [10.0, 0.53, 20.9, 0.2, 1.4], "100 to 200": [17.7, 0.349, 23.6, 0.31, 7.2], "200 to 300": [15.3, 0.323, 17.4, 0.41, 13.2], "300 to 400": [14.2, 0.332, 15.0, 0.38, 17.7], "400 to 500": [12.1, 0.32, 10.7, 0.35, 14.9], "500 to 600": [9.2, 0.285, 6.1, 0.3, 13.9], "600 to 700": [7.5, 0.228, 3.2, 0.24, 10.6], "700 to 800": [7.6, 0.185, 2.1, 0.18, 11.6], "800 to 900": [5.0, 0.147, 0.9, 0.11, 7.0], "900 to 1000": [1.4, 0.115, 0.2, 0.05, 2.2], "1000 to 1100": [0.1, 0.037, 0.0, 0.02, 0.3]}}, "dielectric_response": {"method": "Perturbation theory in r²SCAN+rVV10 by our DFT code, on a shifted 2×2×2 mesh, with the ions' part from the harmonic modes at Γ. One soft mode can dominate that part in a cell, so these are medians over every cell.", "known_error": "These weren't themselves checked against measurements. In 356 oxide cells both constants were a median 2% above those of a method in VASP, whose static constant erred by about 25% against measured oxides. That one was 1.6 to 1.8 times too high for five of nine films with much La or Zr, and only 0.4 to 0.6 of the four highest measured constants, those of Nb₂O₅, SrTa₂O₆, LaLuO₃ and a bismuth borate.", "electronic_dielectric_constant": 3.57, "static_dielectric_constant": 15.7, "mean_born_charges_e": {"Al": 2.75, "Hf": 4.58, "La": 4.05, "O": -2.22}}, "run_times": ["r²SCAN+rVV10 relaxation, perturbation theory with a field and Allen–Feldman sums in our DFT code, 6 runs (102 atoms): 597 to 676 s each on 16 vCPUs (AMD EPYC)."]}